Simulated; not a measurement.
{"reaction": "[Hf(OH)₄(H₂O)₂] + Br⁻ + H⁺ ⇌ [HfBr(OH)₃(H₂O)₂] + H₂O", "what": "Exchange of hydroxide, oxide or water for Br⁻, and a proton, to give Hf(IV) with 1 × bromide, at a net charge of 0", "ligand": {"name": "bromide", "as_a_neutral_molecule": "HBr", "SMILES_without_its_movable_protons,_and_with_its_donors_numbered": "[Br-:1]"}, "about": "An equilibrium in water at 25 °C and infinite dilution, of the sort that decides what wet etches, cleans and polishes dissolve and keep in solution. A complex here has one central atom, and is given in its lowest form found, with whatever number of bound waters that has. Ions and ligands are crossed to fill series, so many of these species would really precipitate, polymerise or react further, or form too slowly to be seen, and none of that is considered.", "series": ["Exchange of hydroxide, oxide or water for Br⁻, and a proton, to give M(IV) with 1 × bromide, at a net charge of 0", "Exchange of hydroxide, oxide or water for L, with a charge of −1, and a proton, to give Hf(IV) with 1 × L, at a net charge of 0", "Exchange of hydroxide, oxide or water for Br⁻, and a proton, to give Hf(IV) with n × bromide, at a net charge of 0", "Exchange of hydroxide, oxide or water for Br⁻, and a proton, to give Hf(IV) with 1 × bromide, at a net charge of q"], "method": {"solvent": "There are two models of the water, both inside a continuum. The fuller one gives each solute 12 explicit outer waters, beyond any that are bound to its centre. The other has no outer waters. The continuum has no hydrogen bonds, and hydrates small or highly charged ions too weakly, so without outer waters a reaction that neutralises charge is often too favourable by many powers of ten.", "structures": "The learned potential OrbMol-v2, with a cheap continuum and corrections from DFT, searched the number of bound waters, the donors, the protons' places, the shape and the conformation. The lowest forms were then relaxed in B3LYP-D4 by PySCF, in C-PCM water with SMD's radii, with def2-SVP on H to F, def2-TZVP on heavier atoms (less the main groups' f functions), and diffuse functions on N, chalcogens and halogens. They were ranked by their free energy in ωB97M-V, the main method, less 8 kJ/mol for each bound water, which is our estimate of its gain from outer waters. The lowest was given outer waters, as were any close second and any likely form with one or two more bound waters, which may last only among outer ones. The lowest of those was then taken, by that method and the potential's vibrations, or by DFT's own where those were in doubt. It's used in every method. The model with no outer waters uses the form from which that cluster was begun, which needn't be its own lowest. Except under its clusters, a species is described below as it is with no outer waters.", "outer_waters": "The learned potential searched about 250 arrangements of the outer waters on that form, and B3LYP-D4 relaxed the whole of the likeliest cluster in which the solute keeps its protons and ligands. Its vibrations are from one-sided differences of DFT's forces, less the potential's estimate of their anharmonic error. A solute X has the chemical potential of X(H₂O)₁₂, less that of (H₂O)₁₂ at a twelfth of the liquid's concentration. One minimum so stands for the liquid's many arrangements. Bound waters may come off as it relaxes, which leaves more than 12 outer ones, and those further ones are subtracted at water's own chemical potential. The solute's conformation isn't searched again among the waters, so it may keep an inner hydrogen bond that they would really open. A free ligand, or an ion with only water's ligands, usually has the mean of two or three independent searches. Any CCSD(T) value with outer waters is ωB97M-V's, plus what CCSD(T) changes in the reaction without them, in which each proton is for this counted as H₃O⁺ less H₂O. There is none if a species has another form among the waters.", "free_energies": "All methods share the terms for nuclear motion: a rigid rotor with B3LYP-D4's unscaled harmonic vibrations, from differences of its forces, with Grimme's free-rotor entropy for modes under about 100 cm⁻¹. Small imaginary wavenumbers, which waters' nearly free turns often give, count as real. The terms include the spin's multiplicity and the symmetry number, which for a complex and its clusters is that of its donors on the nearest ideal polyhedron, halved if it's chiral and its ligand isn't. A linear complex has the whole molecule's, if that is larger. Other forms, conformers and orbital degeneracy aren't counted. Solutes are at 1 mol/L, and water is the pure liquid.", "stand_ins": "So it searched again, with a closed-shell element standing in for the centre, for the outer waters of [Hf(OH)₄(H₂O)₂], and for the outer waters of [HfBr(OH)₃(H₂O)₂]. DFT relaxed both results with the real element, and the second was taken if it was clearly lower or a new form.", "energies": "Final energies are single points by PySCF, in the def2-TZVPD basis with density fitting, in SMD's continuum of water at 25 °C, with SMD18's radii for Br and I and at least 2 Å for each metal. Elements past Kr have def2's scalar-relativistic core potentials, and there is no other relativity, no spin–orbit coupling and no counterpoise correction. The second continuum is C-PCM, with 1.2 times the van der Waals radii (1.32 Å for H, and at least 2.4 Å for metals) and no surface tensions. The values in a vacuum are on the same structures. There most ions with two or more negative charges don't bind their last electrons, which only the basis holds in. CCSD(T) is a composite estimate of its basis limit in a vacuum, with ωB97M-V's solvation energy added: Hartree–Fock in quadruple zeta, MP2's correlation extrapolated from triple and quadruple zeta (both by PySCF), and Psi4's DLPNO-CCSD(T) less its local MP2 in triple zeta, with its normal cut-offs, but for a tight one on pairs and looser ones on triples. The bases are jun-cc-pV(n+d)Z for H, B to F and Al to Cl, cc-pwCVnZ for the d block, and aug-cc-pwCVnZ less its highest diffuse shell for the heavier p block, with core potentials from Cu on. The d block's outer cores and the heavier p block's d shells are correlated, and other cores are frozen. On 14 small reactions of ours, the local approximation was 0.014 eV (0.6% of their mean size) from canonical CCSD(T) on average, and at most 0.04 eV (3%), and bound every complex a little too weakly.", "water": "With outer waters, a water molecule's chemical potential is the step from (H₂O)₁₂ to (H₂O)₁₃, by the means of about 16 searches of each. Without them, it's that of one molecule in the continuum, at 55.34 mol/L.", "protons": "With outer waters, the proton's chemical potential is calculated, as the step from (H₂O)₁₂ to H⁺(H₂O)₁₂. Without them it isn't calculated: its hydration free energy is −1112.5 kJ/mol, which Tissandier and colleagues derived from measurements (as given by Kelly, Cramer and Truhlar, J. Phys. Chem. B 111, 408).", "properties": "Charges, spins and Wiberg's bond orders are of ωB97M-V's orbitals in SMD, in intrinsic atomic orbitals that are built on the free atoms' Hartree–Fock orbitals. The frontier levels are that calculation's too, where the lowest empty one is often a diffuse state, and the dipole is about the centre of mass.", "tests": "Of 464 species that were searched again with twice the starts, 13 came out over 14 kJ/mol lower with outer waters, which is 2.5 powers of ten in a constant, and 13 as much higher. The largest fall was 25 kJ/mol. Of 925 searches of outer waters on ions that had several, 1 ended over 25 kJ/mol above their middle one, or the lower of two. Such a stray is left out, but wouldn't be noticed in a complex with a ligand, which nearly always has only one. In 189 reactions with no outer waters, ωB97M-V/def2-QZVPPD was 2.9 kJ/mol from the main method on average (4.2% of their free energies' mean size). In 189 reactions with no outer waters, ωB97M-V by Psi4 was 0.9 kJ/mol from the main method on average (1.3% of their free energies' mean size).", "runs": "The runs below include those on rival forms, whose warnings needn't apply to the forms that are used."}, "results": [{"model": "with 12 outer waters", "equation": "[Hf(OH)₄(H₂O)₂] + Br⁻ + H⁺ ⇌ [HfBr(OH)₃(H₂O)₂] + H₂O", "known_error": "We found too few measured constants of this sort to check it. As a rough guide, this is the check of our binding constants. Against 553 binding constants that were measured, or follow from measured constants, ωB97M-V's values with 12 outer waters were 2.5 powers of ten off on average (50% of their mean size), with a mean error of +1.8.", "scatter": "Independent searches of one solute's outer waters scatter by about 6 kJ/mol, which here is a standard deviation of about 1.3 in the value.", "log₁₀ K of exchange": {"ωB97M-V": 0.8, "PBE0-D3(BJ)": 0.1, "r²SCAN-D4": -1.3, "CCSD(T)": 1.8}, "agreement": "The 4 methods differ in sign, and span 3.1. They share the structures and the model of the water, whose errors aren't in that spread."}, {"model": "with no outer waters", "equation": "[Hf(OH)₄(H₂O)₂] + Br⁻ + H⁺ ⇌ [HfBr(OH)₃(H₂O)₂] + H₂O", "known_error": "We found too few measured constants of this sort to check it. As a rough guide, this is the check of our binding constants. Against 553 binding constants that were measured, or follow from measured constants, ωB97M-V's values with no outer waters were 9.3 powers of ten off on average (185% of their mean size), with a mean error of +9.3.", "log₁₀ K of exchange": {"ωB97M-V": 5.5, "PBE0-D3(BJ)": 8.8, "r²SCAN-D4": 7.2, "LC-ωPBE-D3(BJ)": 9.1, "CCSD(T)": 8.2}, "agreement": "The 5 methods agree in sign, and span 3.6, or 65% of ωB97M-V's value. They share the structures and the model of the water, whose errors aren't in that spread.", "in_another_continuum": {"ωB97M-V in C-PCM": 2.7}}], "free_energy's_parts_kJ_per_mol": {"ωB97M-V energy in a vacuum": -1448.3, "ωB97M-V SMD solvation": 262.6, "the protons' cited hydration": 1112.5, "B3LYP-D4 nuclear motion, with spin and symmetry": 41.7, "total with no outer waters": -31.5, "ωB97M-V change to the model with outer waters": 26.8, "total with 12 outer waters": -4.7}, "species": [{"species": "[Hf(OH)₄(H₂O)₂]", "spin": "singlet", "coordination_number": 6, "shape": "distorted octahedral", "opposite_each_other": ["H₂O and OH", "H₂O and OH", "OH and OH"], "bonds_to_the_centre": [{"donor": "OH", "B3LYP-D4_lengths_Å": [2.021, 2.024, 2.038, 2.04], "ωB97M-V_bond_orders": [0.82, 0.81, 0.76, 0.76]}, {"donor": "H₂O", "B3LYP-D4_lengths_Å": [2.356, 2.368], "ωB97M-V_bond_orders": [0.29, 0.28]}], "ωB97M-V_charges_e": {"Hf": 1.69, "H₂O, on average": 0.17, "OH, on average": -0.51}, "most_positive_proton": {"on": "O", "ωB97M-V_charge_e": 0.435, "B3LYP-D4_bond_length_Å": 0.971}, "ωB97M-V_levels_eV": {"highest filled": -10.552, "lowest empty": 0.599}, "ωB97M-V_dipole_D": 15.72, "ωB97M-V_SMD_solvation_energy_kJ_per_mol": -217.2, "CCSD_T1_diagnostic": 0.015, "B3LYP-D4_zero_point_energy_kJ_per_mol": 253.5, "symmetry_number": 2, "searched": {"relaxations by the learned potential": 264, "constitutions ranked by DFT": 9, "forms that DFT began to relax": 6}, "other_forms": [{"form": "[Hf(OH)₄(H₂O)]", "spin": "singlet", "shape": "trigonal bipyramidal", "donors": {"OH": 4, "H₂O": 1}, "free_energy_above_it_with_no_outer_waters_kJ_per_mol": {"ωB97M-V": 10.7, "PBE0-D3(BJ)": 4.7, "r²SCAN-D4": 11.2, "LC-ωPBE-D3(BJ)": 7.1}}], "its_clusters_with_outer_waters": [{"hydrogen_bonds_given_to_the_outer_waters": 7, "hydrogen_bonds_taken_from_them": 5, "ωB97M-V_charge_on_them_e": 0.03, "B3LYP-D4_bonds_to_the_centre_Å": {"OH": [1.998, 2.036, 2.067, 2.097], "H₂O": [2.283, 2.369]}, "ωB97M-V_chemical_potential_less_that_with_no_outer_waters_kJ_per_mol": -18.2}, {"hydrogen_bonds_given_to_the_outer_waters": 8, "hydrogen_bonds_taken_from_them": 5, "ωB97M-V_charge_on_them_e": 0.0, "B3LYP-D4_bonds_to_the_centre_Å": {"OH": [2.013, 2.021, 2.071, 2.114], "H₂O": [2.293, 2.334]}, "ωB97M-V_chemical_potential_less_that_with_no_outer_waters_kJ_per_mol": -17.4}, {"hydrogen_bonds_given_to_the_outer_waters": 6, "hydrogen_bonds_taken_from_them": 4, "ωB97M-V_charge_on_them_e": 0.13, "B3LYP-D4_bonds_to_the_centre_Å": {"OH": [2.0, 2.057, 2.061, 2.087], "H₂O": [2.28, 2.326]}, "ωB97M-V_chemical_potential_less_that_with_no_outer_waters_kJ_per_mol": -18.5}]}, {"species": "Br⁻", "spin": "singlet", "ωB97M-V_most_negative_donor's_charge_e": -1.0, "ωB97M-V_levels_eV": {"highest filled": -8.432, "lowest empty": 1.622}, "ωB97M-V_dipole_D": 0.0, "ωB97M-V_SMD_solvation_energy_kJ_per_mol": -253.0, "CCSD_T1_diagnostic": 0.0053, "B3LYP-D4_zero_point_energy_kJ_per_mol": 0.0, "symmetry_number": 1, "its_clusters_with_outer_waters": [{"hydrogen_bonds_given_to_the_outer_waters": 0, "hydrogen_bonds_taken_from_them": 4, "ωB97M-V_charge_on_them_e": -0.25, "ωB97M-V_chemical_potential_less_that_with_no_outer_waters_kJ_per_mol": -22.8}, {"hydrogen_bonds_given_to_the_outer_waters": 0, "hydrogen_bonds_taken_from_them": 5, "ωB97M-V_charge_on_them_e": -0.27, "ωB97M-V_chemical_potential_less_that_with_no_outer_waters_kJ_per_mol": -19.4}, {"hydrogen_bonds_given_to_the_outer_waters": 0, "hydrogen_bonds_taken_from_them": 4, "ωB97M-V_charge_on_them_e": -0.24, "ωB97M-V_chemical_potential_less_that_with_no_outer_waters_kJ_per_mol": -23.0}]}, {"species": "[HfBr(OH)₃(H₂O)₂]", "spin": "singlet", "coordination_number": 6, "shape": "distorted octahedral", "opposite_each_other": ["Br and OH", "H₂O and OH", "H₂O and OH"], "bonds_to_the_centre": [{"donor": "Br", "B3LYP-D4_lengths_Å": [2.75], "ωB97M-V_bond_orders": [0.59]}, {"donor": "OH", "B3LYP-D4_lengths_Å": [1.992, 1.997, 2.0], "ωB97M-V_bond_orders": [0.89, 0.88, 0.84]}, {"donor": "H₂O", "B3LYP-D4_lengths_Å": [2.325, 2.327], "ωB97M-V_bond_orders": [0.31, 0.3]}], "ωB97M-V_charges_e": {"Hf": 1.6, "Br": -0.59, "OH, on average": -0.45, "H₂O, on average": 0.18}, "most_positive_proton": {"on": "O", "ωB97M-V_charge_e": 0.442, "B3LYP-D4_bond_length_Å": 0.972}, "ωB97M-V_levels_eV": {"highest filled": -9.731, "lowest empty": 0.518}, "ωB97M-V_dipole_D": 13.19, "ωB97M-V_SMD_solvation_energy_kJ_per_mol": -176.8, "CCSD_T1_diagnostic": 0.0134, "B3LYP-D4_zero_point_energy_kJ_per_mol": 221.9, "symmetry_number": 1, "searched": {"relaxations by the learned potential": 132, "constitutions ranked by DFT": 5, "forms that DFT began to relax": 6}, "other_forms": [{"form": "[HfBr(OH)₃(H₂O)₃]", "spin": "singlet", "shape": "pentagonal bipyramidal", "donors": {"Br": 1, "H₂O": 3, "OH": 3}, "free_energy_above_it_with_no_outer_waters_kJ_per_mol": {"ωB97M-V": 27.2, "PBE0-D3(BJ)": 33.5, "r²SCAN-D4": 25.6, "LC-ωPBE-D3(BJ)": 33.8}}], "B3LYP-D4_harmonic_wavenumbers_cm⁻¹": "62 70 96 110 117 123 129 143 149 161 165 185 193 214 229 249 282 307 320 349 409 438 524 534 562 580 608 1564 1570 3743 3746 3820 3821 3836 3837 3850", "B3LYP-D4_atoms_Å": "Hf 0.000 0.000 0.000; Br 2.700 -0.275 0.442; O 0.042 -0.488 -1.936; O 0.083 0.139 2.319; O 0.139 1.975 -0.219; O 0.120 -2.277 0.461; O -1.965 -0.160 0.334; H 0.009 -1.386 -2.293; H 0.886 -0.093 2.813; H -0.666 -0.213 2.829; H 0.896 2.535 -0.433; H -0.649 -2.684 0.894; H 0.908 -2.684 0.858; H -2.427 -0.165 1.184", "its_clusters_with_outer_waters": [{"hydrogen_bonds_given_to_the_outer_waters": 7, "hydrogen_bonds_taken_from_them": 5, "ωB97M-V_charge_on_them_e": 0.21, "B3LYP-D4_bonds_to_the_centre_Å": {"Br": [2.873], "OH": [2.002, 2.008, 2.022], "H₂O": [2.229, 2.261]}, "ωB97M-V_chemical_potential_less_that_with_no_outer_waters_kJ_per_mol": -14.9}], "the_first_cluster's_B3LYP-D4_atoms_Å": "Hf 0.000 0.000 0.000; Br 2.749 0.119 0.825; O 0.555 -0.394 -1.883; O -0.266 0.108 2.211; O -0.027 2.003 -0.139; O 0.298 -2.211 0.370; O -1.995 -0.311 -0.091; H 0.861 -1.242 -2.282; H 0.294 -0.358 2.879; H -1.229 0.066 2.491; H 0.545 2.575 -0.698; H 0.050 -2.606 1.258; H 1.149 -2.632 0.100; H -2.511 -0.031 0.692; O -1.267 3.504 1.759; H -0.815 2.936 1.079; H -0.546 3.933 2.243; O 2.781 -3.024 -0.412; H 3.246 -3.765 0.008; H 3.190 -2.213 -0.051; O -2.855 0.085 2.566; H -3.152 -0.746 2.989; H -3.134 0.872 3.090; O -2.997 -2.655 2.951; H -3.101 -2.783 1.972; H -3.591 -3.297 3.367; O 3.447 -0.982 -4.414; H 4.388 -1.191 -4.310; H 3.292 -0.204 -3.827; O 2.722 1.039 -2.632; H 3.307 0.893 -1.869; H 1.893 0.545 -2.380; O 1.618 3.482 -1.847; H 2.094 2.690 -2.190; H 2.294 3.999 -1.383; O 1.716 -2.655 -2.995; H 2.375 -2.152 -3.527; H 2.184 -2.888 -2.167; O -3.195 2.603 3.524; H -2.864 2.785 4.417; H -2.483 2.923 2.916; O 1.462 -1.256 3.788; H 1.698 -0.936 4.673; H 2.244 -1.086 3.231; O -3.035 -2.818 0.221; H -2.384 -3.483 -0.050; H -2.604 -1.947 0.022; O -0.277 -3.240 2.749; H 0.263 -2.637 3.298; H -1.217 -3.030 2.953"}], "run_times": ["a search by a learned potential (OrbMol-v2, with a cheap continuum), with single points by B3LYP-D4 in C-PCM water in PySCF, 2 runs (3 to 18 atoms): 18 to 164 s each on 8 vCPUs (AMD EPYC).", "relaxation of the likeliest forms by B3LYP-D4 in C-PCM water, in PySCF, 2 runs (18 to 20 atoms): 314 to 478 s each on 8 vCPUs (AMD EPYC, Intel Xeon).", "a search by a learned potential (OrbMol-v2, with a cheap continuum), with single points and forces by B3LYP-D4 in C-PCM water in PySCF, 2 runs (20 to 21 atoms): 214 to 218 s each on 8 vCPUs (AMD EPYC).", "relaxation of the likeliest forms by B3LYP-D4 in C-PCM water, in PySCF (3 atoms): 17 s on 4 vCPUs (AMD EPYC).", "vibrations by B3LYP-D4 in C-PCM water, in PySCF, 2 runs (3 to 12 atoms): 5 to 464 s each on 4 vCPUs (AMD EPYC).", "def2-TZVPD single points in PySCF, in four functionals in SMD water, and in ωB97M-V also in C-PCM and a vacuum, 10 runs (1 to 17 atoms): 11 to 409 s each on 4 vCPUs (AMD EPYC, Intel Xeon).", "vibrations by B3LYP-D4 in C-PCM water, in PySCF, 3 runs (14 to 17 atoms): 208 to 316 s each on 16 vCPUs (AMD EPYC, Intel Xeon).", "a search for forms with more bound waters by a learned potential (OrbMol-v2, with a cheap continuum), with single points by B3LYP-D4 in C-PCM water in PySCF, 2 runs (20 to 21 atoms): 60 to 96 s each on 8 vCPUs (AMD EPYC, Intel Xeon).", "a search of outer waters by a learned potential (OrbMol-v2, with a cheap continuum), 8 runs (37 to 56 atoms): 426 to 890 s each on 32 vCPUs (AMD EPYC, Intel Xeon).", "relaxation with outer waters by B3LYP-D4 in C-PCM water, in PySCF, 13 runs (37 to 56 atoms): 309 to 1,270 s each on 16 vCPUs (AMD EPYC, Intel Xeon).", "a search of outer waters by a learned potential (OrbMol-v2, with a cheap continuum), with a closed-shell stand-in for the centre, 5 runs (50 to 56 atoms): 645 to 1,234 s each on 32 vCPUs (AMD EPYC, Intel Xeon).", "vibrations with outer waters by B3LYP-D4 in C-PCM water, in PySCF, 11 runs (37 to 51 atoms): 790 to 2,496 s each on 32 vCPUs (AMD EPYC, Intel Xeon).", "def2-TZVPD single points in PySCF, in three functionals in SMD water, 4 runs (50 to 51 atoms): 933 to 1,152 s each on 16 vCPUs (AMD EPYC, Intel Xeon).", "single point by B3LYP-D4 in C-PCM water, in PySCF (1 atoms): 13 s on 4 vCPUs (AMD EPYC).", "def2-TZVPD single points in PySCF, in three functionals in SMD water, 3 runs (37 atoms): 606 to 923 s each on 8 vCPUs (AMD EPYC)."]}